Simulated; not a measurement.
{"formula": "C13H11ClCuN3", "space_group": "Cmc2_1", "property": "point defect", "of": {"defect": "F on Cl's site"}, "method": {"name": "HSE06 supercell at one k-point, with the atoms held where r²SCAN+rVV10 left them after a search in PBEsol, and corrected for its size", "program": "VASP 6.6.1, with our DFT code for the band gap and the permittivities, and pydefect 0.10.1 for the correction"}, "notes": ["Charges from +2 to −2 were calculated, in a supercell of 116 atoms whose images lie 11.5 Å apart. There, at one mean-value k-point, away from Γ, VASP relaxed 15 defect structures with PBEsol, and then, with r²SCAN+rVV10, the best at each charge that the defect held. A relaxation stops, often at its first step in the second functional, once it is predicted to gain under 4 meV more in the first or 8 meV in the second, and that gain is counted. One that runs out of steps may have up to 50 meV left. The size correction (after Kumagai and Oba) uses a static permittivity of 3.7 to 7.7 by axis.", "VASP then ran HSE06 on one of the defect's structures and on the perfect cell, with the atoms held. Those are the states that were stable in r²SCAN or might become so, and the hybrid hasn't tested any other charge. The valence-band top is the perfect cell's highest level, moved by r²SCAN's step from its k-point to the true top, and the gap of 2.5 eV is HSE06's by our DFT code.", "An electron that might trap itself beside it wasn't sought. Only the nearest neighbours are listed, so longer bonds may be left out.", "The remaining notes are on the crystal's structure and ground state.", "r²SCAN binds monovalent Cu in halides too weakly against divalent Cu and the metal, by 0.3 to 0.5 eV for each Cu atom in our tests against measurement. So it makes the real CuCl, CuBr and CuI unstable, and halides with less Cu too stable.", "r²SCAN+rVV10 puts Cu's and Ag's filled d levels too high, so such a compound's gap is typically 0.6 to 1.1 eV too narrow, and can close."], "caution": "Some of these results are doubtful; see the notes after them.", "structure": {"cell": {"a": 13.833, "b": 11.519, "c": 7.121}, "sites": [["Cu", "4a", 0, 0.1105, 0.0022], ["C", "4a", 0, 0.4906, 0.2332], ["C", "8b", 0.0852, 0.3202, 0.1176], ["C", "8b", 0.0874, 0.4351, 0.196], ["C", "8b", 0.1724, 0.263, 0.0785], ["C", "8b", 0.1789, 0.4867, 0.2321], ["C", "8b", 0.2371, 0.0699, 0.6915], ["C", "8b", 0.2392, 0.1837, 0.6115], ["N", "4a", 0, 0.2661, 0.0797], ["N", "8b", 0.1537, 0.2384, 0.5751], ["H", "4a", 0, 0.4219, 0.7903], ["H", "8b", 0.0964, 0.1861, 0.5489], ["H", "8b", 0.157, 0.3093, 0.4917], ["H", "8b", 0.1699, 0.1766, 0.0172], ["H", "8b", 0.1676, 0.0297, 0.7197], ["H", "8b", 0.1805, 0.4268, 0.7925], ["Cl", "4a", 0, 0.054, 0.3749]], "relaxed_in": "r²SCAN+rVV10", "starting_structure": "a measured one from the Crystallography Open Database"}, "values": {"host_band_gap_eV": 2.47, "stable_charges": [0], "transition_levels": []}, "ground_state": {"method": "r²SCAN+rVV10", "program": "our DFT code", "energy_above_hull_meV_per_atom": 166, "magnetic_order": "none"}, "notes_on_the_results": {"notes": ["The defect is neutral at every Fermi level, with no level found in the gap. No positive state was found to be stable in the gap. No negative state was found to be stable in the gap.", "Counting from the valence-band top, the study from r²SCAN+rVV10's energies, in the same gap, has no level in the gap.", "At a charge of 0, it has 1 Cu at 1.83 Å and 2 H at 1.87 Å, where Cl had 1 Cu at 2.10 Å and 2 H at 2.37 Å, and lies 0.6 Å off the site.", "HSE06 often makes so wide a gap too narrow, by a few tenths of an eV or, in the widest, by over 2 eV, so levels may lie further from one edge or both than is given, and one just inside the true gap may be missed.", "The remaining notes are on the crystal's structure and ground state.", "Its volume ends 5% smaller than in the measured structure from which it began. The calculation leaves out thermal and zero-point expansion."], "on_the_method": {"known_error": "This sort of defect wasn't checked systematically, but donors' levels deeper than 0.1 eV were 0.3 eV from measured ones on average, and anion vacancies' 0.5 eV."}}, "run_times": {"this_property": ["Our DFT code, r²SCAN single point (58 atoms, 16 k-points): 22 s on 4 vCPUs (AMD EPYC).", "Our DFT code, r²SCAN single point (58 atoms, 64 k-points): 21 s on 16 vCPUs (AMD EPYC).", "Our DFT code, r²SCAN single point with band energies, 2 runs (58 atoms, 16 k-points): 21 s (bands at 23 k-points) and 37 s (bands at 47 k-points) on 16 vCPUs (AMD EPYC).", "Our DFT code, HSE06 single point with band energies (58 atoms, 36 k-points, bands at 3 k-points): 4.4 min on 32 vCPUs (Intel Xeon).", "Our DFT code, r²SCAN single point with band energies (58 atoms, 36 k-points, bands at 4 k-points): 17 s on 16 vCPUs (Intel Xeon).", "Our DFT code, r²SCAN DFPT Γ-point phonons, permittivity and Born charges with their ground state (58 atoms, 32 k-points, further k-points of its own for the field's response): 3.2 min on 16 vCPUs (Intel Xeon).", "pydefect, finite-size charge corrections, 12 runs: 2 to 3 s each on 4 vCPUs, summing to 29 s.", "Its runs, timed or not, include those on the perfect crystal, and the semilocal search for the defect's structures."]}}